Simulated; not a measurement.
{"formula": "Pd8GaGe2", "space_group": "C2/m", "property": "orbital make-up of the electronic states", "method": {"name": "r²SCAN, with Löwdin's projections of the states", "program": "our DFT code", "known_error": "In our tests on 61 crystals, our DFT code and VASP agreed within 0.05 eV on a centre and 1 point on a share nine times in ten, but another choice of orbitals often changes a share by 10 to 60% of itself, and typically moves a centre by 0.1 eV, or by 0.3 for an early metal's d and 0.7 for a metal's p."}, "notes": ["Our DFT code projects the states on free atoms' orbitals, made orthogonal by Löwdin's method, and our own script averages over energy, so counts and shares are approximate.", "A shell's centre is the mean energy of the middle 80% of its filled states, over all its element's atoms, and its marks are the means around their 10% and 90% points. Its count includes its share of the bonds, so a formally empty shell has one too.", "Energies are from the Fermi level, and states are counted down to −12 eV, or −17 for Ga 4s, Ga 4p, Ge 4s and Ge 4p. A shell may have gaps between its marks, so its centre is a mean and needn't be a level. Weight in a distant band can pull a mark far out, and the centre too.", "Densities of states are of both spins, and are converged to about 5%, except beside narrow peaks and in dips. Those at the Fermi level are averaged over about 0.1 eV, so beside a steep edge they take in its tail.", "The rest of the states lies in shells that aren't named, such as most elements' outer s, or in no orbital, as between the atoms. Most metals' empty p shells aren't projected on, so their neighbours' counts and shares take in part of that weight."], "values": {"filled_shells": {"Pd 4d": {"electrons_per_atom": 9.3, "centre_eV": -2.92, "lower_mark_eV": -5.0, "upper_mark_eV": -1.2}, "Ga 4s": {"electrons_per_atom": 1.2, "centre_eV": -7.04, "lower_mark_eV": -8.1, "upper_mark_eV": -1.8}, "Ga 4p": {"electrons_per_atom": 2.1, "centre_eV": -3.45, "lower_mark_eV": -5.6, "upper_mark_eV": -0.6}, "Ge 4s": {"electrons_per_atom": 1.4, "centre_eV": -9.48, "lower_mark_eV": -10.6, "upper_mark_eV": -2.6}, "Ge 4p": {"electrons_per_atom": 2.6, "centre_eV": -4.38, "lower_mark_eV": -6.0, "upper_mark_eV": -0.9}}, "states_at_the_fermi_level_per_eV_per_atom": 0.4, "mean_states_per_eV_per_atom_in_ranges_from_the_fermi_level": {"−1.5 to 0 eV": 0.91, "−0.3 to 0 eV": 0.43, "0 to 0.3 eV": 0.34, "0 to 1.5 eV": 0.28}, "shares_at_the_fermi_level_percent": {"Pd 4d": 52, "Ge 4p": 19, "Ga 4p": 10, "Ge 4s": 5, "Ga 4s": 2, "the rest": 13}, "states_at_the_fermi_level_per_eV_per_atom_of_its_element": {"Pd 4d": 0.28, "Ga 4s": 0.066, "Ga 4p": 0.44, "Ge 4s": 0.1, "Ge 4p": 0.41}}, "structure": {"cell": {"a": 14.388, "b": 4.084, "c": 6.012, "beta": 110.32}, "sites": [["Pd", "4i", 0.0938, 0, 0.4607], ["Pd", "4i", 0.1721, 0, 0.9572], ["Pd", "4i", 0.3087, 0, 0.7102], ["Pd", "4i", 0.472, 0, 0.2189], ["Ga", "2a", 0, 0, 0], ["Ge", "4i", 0.3198, 0, 0.315]], "relaxed_in": "r²SCAN", "starting_structure": "a calculated one from the Alexandria database"}, "ground_state": {"method": "r²SCAN", "program": "our DFT code", "energy_above_hull_meV_per_atom": 29, "magnetic_order": "none"}, "notes_on_the_results": {"notes": ["Within 1.5 eV of the Fermi level the density of states, per eV and atom and averaged over about 0.1 eV, is highest (1.71) at −1.45 eV. Within 1.5 eV of the Fermi level it is lowest (0.22) at +1.20 eV."]}, "run_times": {"this_property": ["Our DFT code, r²SCAN single point with density of states (11 atoms, 567 k-points, 3,468-point k-mesh for the density of states): 74 s on 16 vCPUs (AMD EPYC)."]}}